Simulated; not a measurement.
{"formula": "NaLi2PSe4", "space_group": "I-42m", "property": "refractive index and optical absorption", "method": {"name": "r²SCAN by independent particles, moved to HSE06's gap, without excitons, local fields, phonons or spin–orbit coupling", "program": "dft", "known_error": "In our tests on 54 crystals with direct gaps over 1.2 eV, it missed the refractive index measured below the gap by 3% on average, while Abbe numbers were about a quarter too high, and absorption near the edge was often only half the measured."}, "notes": ["The onsets share the error of HSE06's gap. In our tests on 150 semiconductors to which it gave 1 to 4 eV, HSE06 missed the measured gap by 0.3 eV on average, and was up to about 1 eV too narrow in ionic ones.", "Coordinates of k are in the reciprocal axes of the conventional cell.", "The remaining notes are on the crystal's structure and ground state.", "The gap in r²SCAN is typically 20 to 30% too narrow, by our tests."], "structure": {"cell": {"a": 6.63, "c": 8.506}, "sites": [["Na", "2a", 0, 0, 0], ["Li", "4d", 0, 0.5, 0.25], ["P", "2b", 0, 0, 0.5], ["Se", "8i", 0.1952, 0.1952, 0.3537]], "relaxed_in": "r²SCAN", "starting_structure": "a guess, made by putting other elements into another crystal's structure, and relaxing or resizing it with learned potentials"}, "values": {"refractive_index_at_long_wavelengths": 2.23, "electronic_permittivity": 4.98, "refractive_index_at_589_nm": 2.35, "refractive_index_at_589_nm_by_polarisation": {"across c": 2.38, "along c": 2.3}, "birefringence_at_long_wavelengths": 0.059, "birefringence_at_589_nm": 0.071, "abbe_number": null, "onset_of_direct_absorption_at_1_per_μm_eV": 3.26, "onset_above_band_gap_eV": 0.88, "onset_of_direct_absorption_at_10_per_μm_eV": 3.7, "direct_absorption_at_589_nm_per_μm": 0, "efficiency_of_an_ideal_solar_cell_0.5_μm_thick_by_direct_absorption_percent": 3.3}, "ground_state": {"method": "r²SCAN", "program": "dft", "energy_above_hull_meV_per_atom": 0, "magnetic_order": "none"}, "notes_on_the_results": {"notes": ["Every transition is moved up by 0.58 eV, which makes the least direct gap 2.38 eV, as in HSE06. That is also its band gap.", "The transition across r²SCAN's least direct gap, at the zone-boundary point k = (0, 0, 1), is forbidden or nearly so: its Kane energy 2|p|²/m is under 0.01 eV. The first transition at that point whose mean Kane energy is 1 eV or more lies 1.98 eV higher.", "Direct absorption that is under 1 per μm, but can still matter in a thick piece, begins at the least direct gap of 2.38 eV.", "Some polarisation reaches 1 per μm at 3.17 eV, and at 3.29 eV all of them do, a spread of 0.12 eV. By axis, it is first reached at 3.29 eV across c and 3.17 eV along c.", "Up to 9 eV, the mean ε₂, smoothed by 0.1 eV, has peaks of 7.7 at 4.6 eV, 7.6 at 5.3 eV and 7.4 at 7.6 eV.", "The mean index rises by 0.1022 from 656 to 486 nm, for an Abbe number of 13.2, which doesn't count, since the crystal absorbs at or near those wavelengths.", "Sunlight (AM1.5G) offers 7.8 mA/cm² above the band gap of 2.38 eV, of which a film 500 nm thick on a mirror, with no reflection at its front, absorbs 1.7. With only the radiative loss of a perfect absorber with that gap, a film's efficiency would be 3.3%."]}, "run_times": {"this_property": ["HSE06 single point with band energies (8 atoms, 75 k-points, bands at 3 k-points): 12 s on 16 vCPUs (AMD EPYC).", "r²SCAN single point with independent-particle optics (8 atoms, 5×5×5 k-mesh, 78 bands, k·p interpolation between the k-points): 33 s on 4 vCPUs (AMD EPYC).", "r²SCAN single point with independent-particle optics (8 atoms, 5×5×5 k-mesh, 1 k-point for the optics, 15 empty bands): 11 s on 4 vCPUs (AMD EPYC).", "Together these used 6.1 vCPU-minutes."]}}